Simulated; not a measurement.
{"title": "As₂(g) → As₂*, on Si(111)-2×2 with adatoms", "sort": "adsorption of a growth species", "process": "epitaxy on Si from the vapour, or its doping, pretreatment or contamination", "equation": "As₂(g) → As₂*", "surface": "Si(111)-2×2 with adatoms: one adatom over a second-layer atom (the T4 site) and one rest atom in each 2×2 unit, as a model of the clean face's larger reconstruction. It is clean. In the equation, * marks a group on the surface.", "molecules": ["diarsenic"], "series": [{"series": "adsorption of a growth species, as the face changes (reaction: As₂(g) → As₂*; crystal: Si; cover: none)", "what_changes": "the face", "here": "(111)-2×2 with adatoms"}, {"series": "adsorption of a growth species, as the reaction changes (crystal: Si; face: (111)-2×2 with adatoms; cover: none)", "what_changes": "the reaction", "here": "As₂(g) → As₂*"}], "method": {"slab": "The slab has 8 atomic layers, and was built at the bulk's r²SCAN+rVV10 lattice constants. Its lowest two layers are held, as is the underside's ending of H. The top's reconstruction and cover were chosen, and weren't tested against others. For this record DFT relaxed all but the 36 held atoms of the slab's 111 (Si₉₉H₁₂), in a periodic cell of 13.31 by 13.31 Å at 60° (1.54 nm²) that is 27.5 Å high.", "dft": "Plane-wave PAW DFT in our DFT code, with a cutoff of 510 eV (around which the plane waves fade out), a 2×2 mesh of k-points shifted from Γ by 0.5 and 0.5 of a step, Gaussian smearing of 0.02 eV and a dipole correction. Each gas is one molecule in a box, at the same cutoff. Structures were converged on r²SCAN+rVV10's own forces, to 0.03 eV/Å unless a doubt says otherwise, by our optimiser, in which a learned potential only chooses the next point. Each energy is then a single point with a search for lower electronic states, magnetic ones included. The values in HSE06-D3(BJ), rev-vdW-DF2 and RPBE are such single points on r²SCAN+rVV10's structures, and not those methods' own minima or saddles. RPBE has no dispersion term, so can put a state that dispersion binds, as it does a large adsorbed molecule, far too high.", "search": "Where a state's sites or forms were searched, that was done with the potential PET-MAD (PET-MAD-S 1.6, learned from r²SCAN without spin), with D3(BJ) added. DFT relaxed the lowest few, and its lowest is given, passing over any that were seen to have split or swapped atoms. A lower form may exist."}, "known_errors": ["This sort of step hasn't been checked against measurements. Where 17 of our saddles' energies from the gas were set against experiments, mostly for small molecules on silicon and metals, r²SCAN+rVV10 was off by 0.38 eV on average (70% of their mean size), and too low in 16. On the same structures the error was 0.30 eV (55%) in rev-vdW-DF2, 0.28 eV (51%) in RPBE.", "On our structures, mostly of non-metals, VASP's single points repeated 133 of r²SCAN+rVV10's barriers to 0.008 eV on average (1% of their mean size), and 159 reaction energies to 0.012 eV (1%). A finer k-mesh moved such values by under 0.01 eV on average (under 1%), and by 0.17 eV at most.", "Energies are electronic ones, extrapolated to no smearing, with no zero-point, thermal or entropy terms and no spin–orbit coupling. They hold for this slab and coverage, and the slab's size wasn't varied for this case."], "doubts": ["Some of these results are doubtful; see the notes after them."], "values": [{"quantity": "adsorption energy", "definition": "The energy with the molecule in the lowest place that was found, less that of the surface and the molecule apart, so it's negative where it binds. No path from the gas was calculated.", "eV": {"r²SCAN+rVV10": -3.29, "HSE06-D3(BJ)": -3.79, "rev-vdW-DF2": -2.98, "RPBE": -2.35}, "agreement": "The slab's 3 methods with dispersion agree on the sign, and span 0.81 eV, or 25% of r²SCAN+rVV10's value. RPBE, without dispersion, has the same sign as r²SCAN+rVV10."}], "states": {"about": "All of these are r²SCAN+rVV10's, unless a key names another method. An atom's number is its place in the cell, and a bonded neighbour is any atom within about 1.3 times the sum of the covalent radii, which at a saddle can be a mere contact. Bader's charges are left out where their basins were doubtful, and on a slab with covalent bonds between like atoms, where their signs can mislead. Löwdin's are on another scale, and are too positive by the electrons that their orbitals miss, as their mean shows. A slab's gap and edges are those of the whole thin slab at its k-points, surface states and underside included, so they aren't the material's own. Those points omit Γ, so they can overstate even the slab's gap, and serve only to compare states. Where a molecule has no bound empty level, its LUMO is a state of its box. The dipole is the whole cell's, and is positive where its positive end is on top.", "each": [{"state": "the surface", "formula": "Si₉₉H₁₂", "forms_relaxed_by_dft": 1, "loewdin_charges_e": {"mean of all atoms": 0.04}, "gap_eV": {"r²SCAN+rVV10": 0.79, "HSE06-D3(BJ)": 1.11}, "band_edges_from_the_vacuum_eV": {"r²SCAN+rVV10": {"highest_filled": -5.12, "lowest_empty": -4.32}, "HSE06-D3(BJ)": {"highest_filled": -5.24, "lowest_empty": -4.13}}, "dipole_e_Å": -0.23}, {"state": "As₂ in the gas", "formula": "As₂", "bonded_neighbours_Å": {"As1": "As2 2.09", "As2": "As1 2.09"}, "loewdin_charges_e": {"As1": 0.06, "As2": 0.06, "mean of all atoms": 0.06}, "homo_lumo_gap_eV": {"r²SCAN+rVV10": 3.47, "HSE06-D3(BJ)": 4.04}}, {"state": "As₂ on the surface", "formula": "Si₉₉As₂H₁₂", "forms_relaxed_by_dft": 6, "bonded_neighbours_Å": {"As112": "Si111 2.31, Si10 2.44, As113 2.59", "As113": "Si111 2.31, Si5 2.43, As112 2.59"}, "loewdin_charges_e": {"As112": 0.0, "As113": 0.0, "mean of all atoms": 0.04}, "gap_eV": {"r²SCAN+rVV10": 0.72, "HSE06-D3(BJ)": 1.06}, "band_edges_from_the_vacuum_eV": {"r²SCAN+rVV10": {"highest_filled": -5.0, "lowest_empty": -4.28}, "HSE06-D3(BJ)": {"highest_filled": -5.13, "lowest_empty": -4.07}}, "dipole_e_Å": -0.12, "positions_Å": "Si5 15.49 3.86 17.62; Si10 15.49 7.68 17.62; Si111 17.55 5.77 19.31; As112 15.75 7.06 19.97; As113 15.75 4.47 19.97"}]}, "notes_on_the_results": {"doubts": ["As DFT relaxed the state “As₂ on the surface”, Si19–Si111 formed.", "With the molecule on it, the slab's own Si5–Si111 and Si10–Si111 parted, so the adsorption energy includes that opening."]}, "run_times": ["relaxations with the learned potential PET-MAD and D3(BJ) (113 atoms): 221 s on 8 vCPUs (AMD EPYC).", "r²SCAN+rVV10 relaxation in our DFT code, with the learned potential PET-MAD choosing the steps, 7 runs (111 to 113 atoms): 63 to 1,718 s each on 16 vCPUs (AMD EPYC, AMD EPYC 9755, AMD EPYC 9R45, Intel Xeon).", "r²SCAN+rVV10 single point in our DFT code, with a search for lower electronic states, 7 runs (111 to 113 atoms): 117 to 516 s each on 16 vCPUs (AMD EPYC, Intel Xeon).", "rev-vdW-DF2 single point in our DFT code, with a search for lower electronic states, 2 runs (111 to 113 atoms): 104 to 154 s each on 16 vCPUs (AMD EPYC, Intel Xeon).", "RPBE single point in our DFT code, with a search for lower electronic states, 2 runs (111 to 113 atoms): 75 to 196 s each on 16 vCPUs (AMD EPYC, Intel Xeon).", "HSE06-D3(BJ) single point in our DFT code, with a search for lower electronic states, 2 runs (111 to 113 atoms): 503 to 887 s each on 16 vCPUs (AMD EPYC, AMD EPYC 9755).", "r²SCAN+rVV10 relaxation of a molecule in our DFT code, with the learned potential PET-MAD choosing the steps (2 atoms): 14 s on 8 vCPUs (AMD EPYC).", "r²SCAN+rVV10 single point of a molecule in our DFT code, with a search for lower electronic states (2 atoms): 20 s on 8 vCPUs (AMD EPYC).", "rev-vdW-DF2 single point of a molecule in our DFT code, with a search for lower electronic states (2 atoms): 10 s on 8 vCPUs (AMD EPYC).", "RPBE single point of a molecule in our DFT code, with a search for lower electronic states (2 atoms): 8 s on 8 vCPUs (AMD EPYC).", "HSE06-D3(BJ) single point of a molecule in our DFT code, with a search for lower electronic states (2 atoms): 11 s on 8 vCPUs (AMD EPYC).", "ωB97M-V single point of a molecule in our DFT code, with a search for lower electronic states (2 atoms): 32 s on 8 vCPUs (AMD EPYC)."]}